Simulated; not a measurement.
{"formula": "RbSmGeSe4", "space_group": "P2_12_12_1", "property": "effective masses", "method": {"name": "r²SCAN+rVV10 without spin–orbit coupling or phonons, as the bare bands' conductivity masses, averaged over each edge's carriers at 300 K", "program": "Our DFT code and BoltzTraP2 26.3.1", "known_error": "We have no test with 4f electrons in the core, and in our tests against HSE06 with spin–orbit coupling, r²SCAN's mean masses were 8% off for the electrons of 12 semiconductors and 13% off for the holes of nine, which were mostly too light."}, "notes": ["A carrier's mass is the harmonic mean over directions.", "The distance to the next band is the least at one k-point, among the states within 0.1 eV of the edge.", "Real 4f levels, which are left out, can lie within the gap, and then take the place of a band edge.", "The remaining notes are on the crystal's structure and ground state.", "Sm is calculated as trivalent, with its 4f electrons held in the core, so their moment and levels are left out. Its PAW file is pslibrary's, regenerated with an added f projector that was set by agreement with VASP.", "Sm's empty 4f level may really lie below the conduction band, and narrow the gap.", "The gap in r²SCAN+rVV10 is usually too narrow, unless a real 4f level lies inside it."], "values": {"electron_mass_mₑ": 1.0, "electron_masses_by_direction_mₑ": {"along b": 0.44, "along a": 2.0, "along c": 12}, "electron_density_of_states_mass_mₑ": 2.9, "effective_density_of_conduction_states_at_300_K_per_cm3": 1.3e+20, "conduction_bottom_at": "Γ", "distance_to_the_next_conduction_band_eV": 0.0, "hole_mass_mₑ": 0.7, "hole_masses_by_direction_mₑ": {"along b": 0.26, "along a": 3.3, "along c": 8.1}, "hole_density_of_states_mass_mₑ": 1.5, "effective_density_of_valence_states_at_300_K_per_cm3": 4.8e+19, "valence_top_at": "Γ", "distance_to_the_next_valence_band_eV": 0.0}, "structure": {"cell": {"a": 6.738, "b": 7.019, "c": 17.62}, "sites": [["Rb", "4a", 0.0159, 0.0067, 0.4695], ["Sm", "4a", 0.2075, 0.0185, 0.7251], ["Ge", "4a", 0.2107, 0.5159, 0.3379], ["Se", "4a", 0.0547, 0.2411, 0.8601], ["Se", "4a", 0.061, 0.0159, 0.0812], ["Se", "4a", 0.096, 0.7606, 0.8535], ["Se", "4a", 0.1029, 0.5781, 0.2135]], "relaxed_in": "r²SCAN+rVV10", "starting_structure": "a measured one from the Crystallography Open Database"}, "ground_state": {"method": "r²SCAN+rVV10", "program": "our DFT code", "energy_above_hull_meV_per_atom": 0, "magnetic_order_without_4f_moments": "none"}, "run_times": {"this_property": ["Our DFT code, r²SCAN+rVV10 single point with band energies, 6 runs (28 atoms, 12 k-points): from 27 s (bands at 18 k-points) to 6.8 min (bands at 320 k-points) on 16 vCPUs (AMD EPYC), summing to 23 min.", "BoltzTraP2, band interpolation and Boltzmann transport (28 atoms, 12 bands, 526 irreducible k-points): 7 s on 4 vCPUs (AMD EPYC).", "Together these used 6.0 vCPU-hours."]}}